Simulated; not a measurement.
{"formula": "Na2LiUS4", "space_group": "P2/m", "property": "refractive index and optical absorption", "method": {"name": "r²SCAN by independent particles, moved to HSE06's gap, without excitons, local fields, phonons or spin–orbit coupling", "program": "dft", "known_error": "We have no test on magnets, and in our tests on 54 other crystals with direct gaps over 1.2 eV, it missed the refractive index measured below the gap by 3% on average."}, "notes": ["Spin–orbit coupling, which is left out, splits a partly filled f shell, and may change the gap and this spectrum markedly.", "The onsets share the error of HSE06's gap. We have no test on such magnets, and in our tests on four magnetic dioxides of actinides HSE06 missed the measured gap by 0.3 eV on average.", "The remaining notes are on the crystal's structure and ground state.", "A partly filled 5f shell has several states in r²SCAN, and a calculation can end in one that is up to 0.1 eV per atom above the lowest, with another gap and another ranking of the magnetic orders.", "The ground state's moments on uranium are the spins alone, without the orbital moments that spin–orbit coupling brings. The real moments on uranium, and their order, may be quite different, or they may vanish.", "r²SCAN puts the filled 5f levels of uranium too high and the empty ones too low, so the real gap may be much wider than r²SCAN's.", "With spin–orbit coupling a gap in r²SCAN is usually too narrow, so it needn't be nearer the real one than the gap without.", "r²SCAN can choose the wrong magnetic order, or give one to a crystal that really has none."], "caution": "Some of these results are doubtful; see the notes after them.", "structure": {"cell": {"a": 6.55, "b": 4.009, "c": 6.862, "beta": 107.81}, "sites": [["Na", "1a", 0, 0, 0], ["Na", "1e", 0.5, 0.5, 0], ["Li", "1f", 0, 0.5, 0.5], ["U", "1g", 0.5, 0, 0.5], ["S", "2m", 0.258, 0, 0.7233], ["S", "2n", 0.2627, 0.5, 0.2799]], "relaxed_in": "r²SCAN", "starting_structure": "a calculated one from the Alexandria database"}, "values": {"refractive_index_at_long_wavelengths": 2.24, "electronic_permittivity": 5.04, "refractive_index_at_589_nm": 2.38, "refractive_index_at_589_nm_by_polarisation": {"at 48° from c": 2.19, "along b": 2.41, "at 30° from a": 2.53}, "birefringence_at_long_wavelengths": 0.277, "birefringence_at_589_nm": 0.344, "abbe_number": null, "onset_of_direct_absorption_at_1_per_μm_eV": 2.74, "onset_above_band_gap_eV": 0.45, "onset_of_direct_absorption_at_10_per_μm_eV": 3.34, "direct_absorption_at_589_nm_per_μm": 0, "efficiency_of_an_ideal_solar_cell_0.5_μm_thick_by_direct_absorption_percent": 6.5}, "ground_state": {"method": "r²SCAN", "program": "dft", "energy_above_hull_meV_per_atom": 20, "magnetic_order": "antiferromagnetic"}, "notes_on_the_results": {"notes": ["Every transition is moved up by 1.32 eV, which makes the least direct gap 2.38 eV, as in HSE06. The band gap in HSE06 is 2.29 eV, and without phonons nothing is absorbed between the two.", "The transition across r²SCAN's least direct gap is forbidden or nearly so: its Kane energy 2|p|²/m is under 0.01 eV. The first transition at that point whose mean Kane energy is 1 eV or more lies 2.79 eV higher.", "Direct absorption that is under 1 per μm, but can still matter in a thick piece, begins at the least direct gap of 2.38 eV.", "Some polarisation reaches 1 per μm at 2.70 eV, and at 2.98 eV all of them do, a spread of 0.28 eV. The first polarisation lies at 25° from a and the last along b, 90° apart.", "Up to 9 eV, the mean ε₂, smoothed by 0.1 eV, has peaks of 4.3 at 4.3 eV, 5.6 at 5.5 eV and 4.8 at 6.8 eV.", "The mean index rises by 0.1336 from 656 to 486 nm, for an Abbe number of 10.3, which doesn't count, since the crystal absorbs at or near those wavelengths.", "Sunlight (AM1.5G) offers 9.2 mA/cm² above the band gap of 2.29 eV, of which a film 500 nm thick on a mirror, with no reflection at its front, absorbs 3.6 by direct transitions. With only the radiative loss of a perfect absorber with that gap, a film's efficiency would be 6.5%. That is as uncertain as the absorption near the edge.", "The shift exceeds the gap that it corrects, so the strength of the absorption near the edge is uncertain. Where that absorption is strong, the index is uncertain too, even at long wavelengths. In a magnet one shift for all transitions is crude, and those within an ion's own shell, which colour many such crystals, are missing. With uranium, spin–orbit coupling could lower the edge by anything from almost nothing to about 1.2 eV, and no value from this spectrum is corrected for that. If p, d or f levels of uranium form a band edge, spin–orbit coupling mixes them, which can brighten a weak or forbidden transition, though not one that parity forbids, and can shrink the spread between polarisations. r²SCAN misplaces the f levels of uranium, so the transitions from or to them are unreliable."]}, "run_times": {"this_property": ["HSE06 single point with band energies, 2 runs (16 atoms, 24 k-points, bands at 6 k-points, spin-polarised): 6.3 to 7.0 min each on 16 vCPUs (Intel Xeon).", "PBEsol+U single point, 2 runs (16 atoms, 8 k-points, spin-polarised): 12 to 24 s each on 4 vCPUs (Intel Xeon).", "PBEsol+U search for the lowest filling of the orbitals (16 atoms, 8 k-points, spin-polarised, light settings): 15 s on 4 vCPUs (Intel Xeon).", "r²SCAN single point with independent-particle optics, 2 runs (16 atoms, 120 k-points, spin-polarised): 37 s (1 k-point for the optics, 48 empty bands) and 12 min (89 empty bands, k·p interpolation between the k-points) on 16 vCPUs (Intel Xeon).", "Together these used 6.8 vCPU-hours."]}}